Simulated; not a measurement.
{"title": "Later ligand exchange, on amorphous SiO₂ with 4.1 OH per nm²: first TiI₄ binds at O–H and loses I as HI; and in this step the grafted group loses I as HI to another O–H", "sort": "later ligand exchange", "process": "Steps of this sort occur in a precursor's half-cycle of atomic layer deposition. These molecules and this surface are one of many combinations that were calculated for comparison, and need not be a working process.", "equation": "O–H* + O–TiI₃* → (O)₂TiI₂* + HI", "notation": "A star marks what is bound to the surface. The atoms before a grafted atom count the surface's hydrogens that its ligands have taken, and it may be bonded to more.", "surface": "amorphous SiO₂ with 4.1 OH per nm², carrying the product of O–H* + TiI₄ → O–TiI₃* + HI. Its Ti atom is bonded to one O and one OH of the face's own", "molecules": ["TiI₄, titanium tetraiodide", "HI, hydrogen iodide"], "series": [{"series": "on several surfaces: first TiI₄ binds at X–H and loses I as HI; and in this step the grafted group loses I as HI to another X–H", "what_changes": "the surface", "here": "amorphous SiO₂ with 4.1 OH per nm²"}, {"series": "on amorphous SiO₂ with 4.1 OH per nm²: first MI₄ binds at O–H and loses I as HI; and in this step the grafted group loses I as HI to another O–H", "what_changes": "the central atom M", "here": "Ti"}, {"series": "on amorphous SiO₂ with 4.1 OH per nm²: first TiL₄ binds at O–H and loses L as HL; and in this step the grafted group loses L as HL to another O–H", "what_changes": "the ligand L", "here": "I"}], "method": {"slab": "The slab was cut from a glass that the learned potential PET-MAD-S 1.6 quenched from the melt, and that r²SCAN+rVV10 relaxed to zero stress. Its lower part is held, and the cut bonds there are capped with H or OH. That potential chose which silanols to condense, and annealed the top, and r²SCAN+rVV10 then chose among several forms. This is one patch of 1.5 nm² of one glass, whose sites differ from each other and from other patches'. It has strained small rings, and hollows about 5 Å deep. The first exchange was kept to silanols with another Si's within 3.2 Å, so that a second is in reach. For this record DFT relaxed all but the 34 held atoms of the slab's 104 (TiSi₂₉H₁₁O₆₀I₃), in a periodic cell of 12.05 by 12.04 Å at 91° (1.45 nm²) that is 25 Å high.", "dft": "Plane-wave PAW DFT in our DFT code, with a cutoff of 540 eV (around which the plane waves fade out), the Γ point alone, Gaussian smearing of 0.01 eV and a dipole correction. Each gas is one molecule in a box, at the same cutoff. Structures were converged on r²SCAN+rVV10's own forces, to 0.03 eV/Å unless a doubt says otherwise, by our optimiser, in which a learned potential only chooses the next point. Each energy is then a single point with a search for lower electronic states, magnetic ones included. The values in HSE06-D3(BJ), rev-vdW-DF2, RPBE and ωB97M-V are such single points on r²SCAN+rVV10's structures, and not those methods' own minima or saddles. RPBE has no dispersion term, so can put a state that dispersion binds, as it does a large adsorbed molecule, far too high.", "search": "Paths were searched with the potential PET-MAD (PET-MAD-S 1.6, learned from r²SCAN without spin), with D3(BJ) added. From 6 choices of reacting atoms it relaxed 210 poses with the bonds half made, tried to climb from 32 of them to saddles, and drove the bonds from 20 other starts, and found 36 paths, repeats included. The choices were of these sorts: at an OH bonded to one Si and one Ti, with that group's own hydrogen; at an OH bonded to one Si, with that group's own hydrogen. A second learned potential made 150 further searches for saddles. 5 of the lowest paths were then tried in DFT. The record gives one that runs downhill from the gas if there is one, and otherwise the lowest, preferring those without side reactions. Each saddle has a negative curvature in DFT, and was followed down on both sides. A lower path, or another reaction altogether, may exist.", "clusters": "A value “on a cluster” is the slab's in ωB97M-V, plus the named method's less ωB97M-V's on H5I3O2SiTi, which is cut from each structure around the reacting atoms, with H on its 4 cut bonds. A gas is its own cluster. Those runs are our DFT code's, all-electron and scalar-relativistic, with the functionals in x2c-TZVPPall with added diffuse functions, and with no counterpoise correction. CCSD(T) is on restricted Hartree–Fock orbitals, with a frozen core and frozen natural orbitals, in x2c-TZVPPall, and MP2 adds the step to x2c-QZVPPall with diffuse functions, without extrapolating. Whatever the cluster leaves out, such as most of a molecule's binding by dispersion, stays the hybrid's. As a test of the cut, the change from r²SCAN+rVV10 to ωB97M-V in the barrier differs by 0.02 eV between cluster and slab, or 4% of that value.", "zero_point_terms": "They are harmonic, from the vibrations of 8 atoms at and around the reacting bonds, with all the others held. Each is for r²SCAN+rVV10's own states, and needn't suit a method whose value is between others.", "warnings": "The optimiser's points go through the program's interface for dynamics, which can warn of a trajectory's energy whenever the search jumps to an unrelated structure. A real change of electronic state at a given structure shows against its single point, and is then listed as a doubt."}, "known_errors": ["This sort of step missed our check against measurements. Against 4 measured apparent activation energies, of silanes with silica's OH and of water with Al–CH₃, with zero-point terms added, r²SCAN+rVV10 was off by 0.27 eV on average (31% of their mean size), and too low in 2. On the same structures the error was 0.26 eV (30%) in HSE06-D3(BJ), 0.28 eV (33%) in rev-vdW-DF2, 0.48 eV (56%) in RPBE. Of 5 differences over 0.3 eV between those cases, r²SCAN+rVV10 had the right sign in 3, and was off by 0.45 eV (55%) on average. One reference was measured in supercritical CO₂, and one is our slope through two measured rates. No barrier of a metal precursor, or on a nitride, was checked. As a rough test of energies, one molecule's ligand exchanges in r²SCAN+rVV10 released this share of a whole cycle's measured heat, which includes the film's condensation: 72% for Al₂O₃.", "In 97 random steps of this kind, searched with one potential, a second search with twice the tries found a path more than 0.1 eV lower, or one with no barrier, in 16, where barriers averaged 0.9 eV. Three slower ones hadn't ended, and neither search can find a mechanism that wasn't among its routes.", "On our structures, mostly of non-metals, VASP's single points repeated 133 of r²SCAN+rVV10's barriers to 0.008 eV on average (1% of their mean size), and 159 reaction energies to 0.012 eV (1%). A finer k-mesh moved such values by under 0.01 eV on average (under 1%), and by 0.17 eV at most.", "Energies are electronic ones, extrapolated to no smearing, with no zero-point, thermal or entropy terms and no spin–orbit coupling. They hold for this slab and coverage, and the slab's size wasn't varied for this case."], "reacting_bonds": {"site_and_mechanism": "at an OH bonded to one Si and one Ti, with that group's own hydrogen", "bonds_to_form": ["H97–I102"], "bonds_to_break": ["O98–H97"], "bonds_free_to_break_or_stay": ["Ti101–I102"]}, "outcome": "One saddle was found on the path.", "values": [{"quantity": "barrier", "definition": "The energy of the saddle less that of the surface before the step.", "eV": {"r²SCAN+rVV10": 0.48, "CCSD(T) on a cluster": 0.6, "HSE06-D3(BJ)": 0.52, "rev-vdW-DF2": 0.45, "RPBE": 0.36, "ωB97M-V": 0.61}, "agreement": "The slab's 4 methods with dispersion span 0.16 eV, or 33% of r²SCAN+rVV10's value.", "zero_point_term_to_add_eV": {"r²SCAN+rVV10": -0.05}}, {"quantity": "reverse barrier", "definition": "The energy of the saddle less that of the path's end.", "eV": {"r²SCAN+rVV10": 0.3, "CCSD(T) on a cluster": 0.46, "HSE06-D3(BJ)": 0.34, "rev-vdW-DF2": 0.38, "RPBE": 0.45, "ωB97M-V": 0.47}, "agreement": "The slab's 4 methods with dispersion span 0.17 eV, or 57% of r²SCAN+rVV10's value.", "zero_point_term_to_add_eV": {"r²SCAN+rVV10": 0.06}}, {"quantity": "reaction energy", "definition": "The energy of the products apart less that of the surface before the step. It's negative where the step releases energy. The surface after was relaxed from this path's end, and may not be in its lowest form.", "eV": {"r²SCAN+rVV10": 0.44, "CCSD(T) on a cluster": 0.39, "HSE06-D3(BJ)": 0.53, "rev-vdW-DF2": 0.31, "RPBE": -0.25, "ωB97M-V": 0.36}, "agreement": "The slab's 4 methods with dispersion agree on the sign, and span 0.22 eV, or 50% of r²SCAN+rVV10's value. RPBE, without dispersion, has the opposite sign to r²SCAN+rVV10.", "zero_point_term_to_add_eV": {"r²SCAN+rVV10": -0.15}}, {"quantity": "reaction energy before anything leaves", "definition": "The energy of the path's end less that of the surface before the step.", "eV": {"r²SCAN+rVV10": 0.17, "CCSD(T) on a cluster": 0.13, "HSE06-D3(BJ)": 0.19, "rev-vdW-DF2": 0.07, "RPBE": -0.09, "ωB97M-V": 0.14}, "agreement": "The slab's 4 methods with dispersion agree on the sign, and span 0.12 eV, or 71% of r²SCAN+rVV10's value. RPBE, without dispersion, has the opposite sign to r²SCAN+rVV10.", "zero_point_term_to_add_eV": {"r²SCAN+rVV10": -0.12}}, {"quantity": "desorption energy of what leaves", "definition": "The energy of the products apart less that of the path's end. It includes the surface's relaxation afterwards, and no barrier to it was searched for.", "eV": {"r²SCAN+rVV10": 0.27, "CCSD(T) on a cluster": 0.25, "HSE06-D3(BJ)": 0.35, "rev-vdW-DF2": 0.24, "RPBE": -0.15, "ωB97M-V": 0.22}, "agreement": "The slab's 4 methods with dispersion agree on the sign, and span 0.13 eV, or 48% of r²SCAN+rVV10's value. RPBE, without dispersion, has the opposite sign to r²SCAN+rVV10.", "zero_point_term_to_add_eV": {"r²SCAN+rVV10": -0.04}}], "rate_constants": {"about": "log₁₀ of rates in s⁻¹ over one saddle at one site, by harmonic transition-state theory. Each takes its method's energies, and r²SCAN+rVV10's quantum vibrations of the atoms that the zero-point terms cover, with those under 50 cm⁻¹ raised to that. The spread is that of the methods with dispersion. It isn't the whole error, since tunnelling, other paths, anharmonic motion and the other atoms' entropy are left out. None is given where a barrier is too low for the theory, or from a molecule that the method binds by under 3kT. They haven't been checked against measurements, and aren't rates of growth or etching.", "tables": [{"of": "From the surface before the step over the saddle.", "rates": [{"celsius": 100, "log10_per_second": {"r²SCAN+rVV10": 6.5, "CCSD(T) on a cluster": 4.8, "HSE06-D3(BJ)": 5.9, "rev-vdW-DF2": 6.8, "RPBE": 8.0, "ωB97M-V": 4.6}, "spread_in_decades": 2.2}, {"celsius": 200, "log10_per_second": {"r²SCAN+rVV10": 7.6, "CCSD(T) on a cluster": 6.3, "HSE06-D3(BJ)": 7.2, "rev-vdW-DF2": 7.9, "RPBE": 8.8, "ωB97M-V": 6.2}, "spread_in_decades": 1.7}, {"celsius": 300, "log10_per_second": {"r²SCAN+rVV10": 8.4, "CCSD(T) on a cluster": 7.3, "HSE06-D3(BJ)": 8.0, "rev-vdW-DF2": 8.6, "RPBE": 9.4, "ωB97M-V": 7.2}, "spread_in_decades": 1.4}, {"celsius": 400, "log10_per_second": {"r²SCAN+rVV10": 8.9, "CCSD(T) on a cluster": 8.0, "HSE06-D3(BJ)": 8.6, "rev-vdW-DF2": 9.1, "RPBE": 9.8, "ωB97M-V": 7.9}, "spread_in_decades": 1.2}]}, {"of": "Backwards from the path's end over the saddle. The molecule can desorb instead, so this doesn't rank gases by how readily they react.", "rates": [{"celsius": 100, "log10_per_second": {"r²SCAN+rVV10": 6.9, "CCSD(T) on a cluster": 4.7, "HSE06-D3(BJ)": 6.4, "rev-vdW-DF2": 5.8, "RPBE": null, "ωB97M-V": 4.6}, "spread_in_decades": 2.3}, {"celsius": 200, "log10_per_second": {"r²SCAN+rVV10": 7.8, "CCSD(T) on a cluster": 6.1, "HSE06-D3(BJ)": 7.5, "rev-vdW-DF2": 7.0, "RPBE": null, "ωB97M-V": 6.1}, "spread_in_decades": 1.7}, {"celsius": 300, "log10_per_second": {"r²SCAN+rVV10": 8.5, "CCSD(T) on a cluster": 7.1, "HSE06-D3(BJ)": 8.2, "rev-vdW-DF2": 7.8, "RPBE": null, "ωB97M-V": 7.0}, "spread_in_decades": 1.5}, {"celsius": 400, "log10_per_second": {"r²SCAN+rVV10": 8.9, "CCSD(T) on a cluster": 7.7, "HSE06-D3(BJ)": 8.7, "rev-vdW-DF2": 8.3, "RPBE": null, "ωB97M-V": 7.7}, "spread_in_decades": 1.2}]}]}, "notes": ["A separate search over sites and conformers found no product of this equation alone that lies more than 0.05 eV below this path's."], "states": {"about": "All of these are r²SCAN+rVV10's, unless a key names another method. An atom's number is its place in the cell, and a bonded neighbour is any atom within about 1.3 times the sum of the covalent radii, which at a saddle can be a mere contact. Energies count from the surface before the step, with any arriving gas far away. An imaginary wavenumber is from DFT's curvature along a direction that the optimiser's model gave, so its size is a lower limit. Stiff vibrations are the harmonic ones above 1300 cm⁻¹, of the atoms around the reacting bonds alone. A slab's gap and edges are those of the whole thin slab at its k-points, surface states and underside included, so they aren't the material's own. Where a molecule has no bound empty level, its LUMO is a state of its box. The dipole is the whole cell's, and is positive where its positive end is on top.", "in_order": [{"state": "the surface before the step", "is": "a minimum", "energy_eV": 0.0, "lengths_Å": {"H97–I102": 2.8, "O98–H97": 0.97, "Ti101–I102": 2.61}, "stiff_vibrations_per_cm": [3740], "bonded_neighbours_Å": {"H97": "O98 0.97", "O98": "H97 0.97, Si74 1.64, Ti101 2.42", "Ti101": "O96 1.76, O98 2.42, I104 2.60, I103 2.61, I102 2.61", "I102": "Ti101 2.61"}, "bader_charges_e": {"H97": 0.62, "O98": -1.46, "Ti101": 1.93, "I102": -0.48}, "gap_eV": {"r²SCAN+rVV10": 2.21, "HSE06-D3(BJ)": 2.99}, "band_edges_from_the_vacuum_eV": {"r²SCAN+rVV10": {"highest_filled": -6.72, "lowest_empty": -4.51}, "HSE06-D3(BJ)": {"highest_filled": -7.09, "lowest_empty": -4.1}}, "dipole_e_Å": -0.56}, {"state": "the path's start", "is": "a minimum", "energy_eV": 0.0, "lengths_Å": {"H97–I102": 2.8, "O98–H97": 0.97, "Ti101–I102": 2.61}}, {"state": "the saddle", "is": "a saddle", "energy_eV": 0.48, "lengths_Å": {"H97–I102": 2.11, "O98–H97": 1.05, "Ti101–I102": 3.46}, "angles_deg": {"O98–H97–I102": 155, "Ti101–I102–H97": 43}, "imaginary_wavenumber_per_cm": 37, "stiff_vibrations_per_cm": [2240], "bonded_neighbours_Å": {"H97": "O98 1.05, I102 2.11", "O98": "H97 1.05, Si74 1.66, Ti101 2.00", "Ti101": "O96 1.74, O98 2.00, I104 2.54, I103 2.56", "I102": "H97 2.11"}, "bader_charges_e": {"H97": 0.56, "O98": -1.46, "Ti101": 1.98, "I102": -0.6}, "gap_eV": {"r²SCAN+rVV10": 1.87, "HSE06-D3(BJ)": 2.66}, "dipole_e_Å": -0.77}, {"state": "the path's end", "is": "a minimum", "energy_eV": 0.17, "lengths_Å": {"H97–I102": 1.63, "O98–H97": 2.05, "Ti101–I102": 4.47}, "stiff_vibrations_per_cm": [2148], "bonded_neighbours_Å": {"H97": "I102 1.63", "O98": "Si74 1.63, Ti101 1.82", "Ti101": "O96 1.77, O98 1.82, I103 2.55, I104 2.57", "I102": "H97 1.63"}, "bader_charges_e": {"H97": 0.02, "O98": -1.42, "Ti101": 2.02, "I102": 0.02}, "gap_eV": {"r²SCAN+rVV10": 3.0, "HSE06-D3(BJ)": 3.77}, "dipole_e_Å": -0.38}, {"state": "the surface after the step", "is": "a minimum", "bonded_neighbours_Å": {"O98": "Si74 1.62, Ti101 1.79", "Ti101": "O96 1.77, O98 1.79, I104 2.56, I103 2.58"}, "bader_charges_e": {"O98": -1.4, "Ti101": 2.04}, "gap_eV": {"r²SCAN+rVV10": 3.05, "HSE06-D3(BJ)": 3.81}, "band_edges_from_the_vacuum_eV": {"r²SCAN+rVV10": {"highest_filled": -7.16, "lowest_empty": -4.12}, "HSE06-D3(BJ)": {"highest_filled": -7.56, "lowest_empty": -3.75}}, "dipole_e_Å": -0.52}, {"state": "the leaving gas", "is": "a molecule of HI", "lengths_Å": {"H97–I102": 1.61}, "stiff_vibrations_per_cm": [2320], "bonded_neighbours_Å": {"H97": "I102 1.61", "I102": "H97 1.61"}, "bader_charges_e": {"H97": -0.06, "I102": 0.06}, "homo_lumo_gap_eV": {"r²SCAN+rVV10": 5.62, "HSE06-D3(BJ)": 6.2}}]}, "structures": {"about": "Positions in Å of the reacting groups and the atoms that hold them, with the vacuum along +z. The slab is periodic in its plane, so two bonded atoms may be printed a cell apart. The minima and saddles are r²SCAN+rVV10's.", "the path's start": "Si74 7.36 1.91 14.82; O96 7.34 5.56 15.57; H97 7.30 2.56 16.98; O98 7.19 2.93 16.09; Ti101 5.91 4.96 16.42; I102 6.22 4.26 18.92; I103 4.02 3.77 15.09; I104 4.75 7.26 16.72", "the saddle": "Si74 7.35 1.87 14.76; O96 7.38 5.87 15.72; H97 8.20 2.81 16.68; O98 7.32 2.82 16.11; Ti101 6.59 4.61 16.63; I102 9.68 3.68 17.90; I103 4.32 4.35 15.48; I104 6.05 5.35 19.01", "the path's end": "Si74 7.38 1.93 14.82; O96 7.32 5.82 15.68; H97 8.91 3.00 17.31; O98 7.27 2.96 16.08; Ti101 6.38 4.51 16.39; I102 10.25 3.22 18.22; I103 4.09 4.41 15.26; I104 6.16 4.84 18.92"}, "run_times": ["search for the lowest product with the learned potential PET-MAD and D3(BJ), 2 runs (104 to 106 atoms): 496 to 523 s each on 16 vCPUs (AMD EPYC).", "first guesses at the step's saddles with the learned potential PET-MAD and D3(BJ), 2 runs (104 to 106 atoms): 376 to 694 s each on 16 vCPUs (AMD EPYC).", "relaxations with a learned potential, and not DFT, 2 runs (102 to 104 atoms): 11 to 47 s each on one shared H100.", "checks of the proposed structures with the learned potential PET-MAD and D3(BJ), 3 runs (104 to 106 atoms): 36 to 108 s each on 8 vCPUs (AMD EPYC, Intel Xeon).", "r²SCAN+rVV10 relaxation in our DFT code, with the learned potential PET-MAD choosing the steps, 9 runs (101 to 104 atoms): 39 to 105 s each on 16 vCPUs (AMD EPYC, Intel Xeon).", "r²SCAN+rVV10 single point in our DFT code, with a search for lower electronic states, 14 runs (101 to 104 atoms): 40 to 171 s each on 16 vCPUs (AMD EPYC, AMD EPYC 9755, Intel Xeon).", "r²SCAN+rVV10 relaxation of a molecule in our DFT code, with the learned potential PET-MAD choosing the steps, 2 runs (2 to 5 atoms): 12 to 42 s each on 8 vCPUs (AMD EPYC, Intel Xeon).", "r²SCAN+rVV10 single point of a molecule in our DFT code, with a search for lower electronic states, 2 runs (2 to 5 atoms): 14 to 99 s each on 8 vCPUs (AMD EPYC, Intel Xeon).", "search for the step's paths with the learned potential PET-MAD and D3(BJ) (104 atoms): 4,383 s on 16 vCPUs (AMD EPYC).", "searches for saddles and their ends with a learned potential, and not DFT, 3 runs (104 atoms): 22 to 158 s each on one shared H100.", "turning groups about their bonds, with no energies: 3 s on 4 vCPUs (AMD EPYC).", "r²SCAN+rVV10 search for saddles and their ends in our DFT code, with the learned potential PET-MAD choosing the steps (104 atoms): 778 s on 16 vCPUs (Intel Xeon).", "rev-vdW-DF2 single point of a molecule in our DFT code, with a search for lower electronic states (2 atoms): 27 s on 8 vCPUs (Intel Xeon).", "RPBE single point of a molecule in our DFT code, with a search for lower electronic states (2 atoms): 16 s on 8 vCPUs (Intel Xeon).", "HSE06-D3(BJ) single point of a molecule in our DFT code, with a search for lower electronic states (2 atoms): 34 s on 8 vCPUs (Intel Xeon).", "ωB97M-V single point of a molecule in our DFT code, with a search for lower electronic states (2 atoms): 249 s on 8 vCPUs (Intel Xeon).", "rev-vdW-DF2 single point in our DFT code, with a search for lower electronic states (104 atoms): 66 s on 16 vCPUs (Intel Xeon).", "RPBE single point in our DFT code, with a search for lower electronic states (104 atoms): 31 s on 16 vCPUs (Intel Xeon).", "HSE06-D3(BJ) single point in our DFT code, with a search for lower electronic states (104 atoms): 14 s on one H100.", "ωB97M-V single point in our DFT code, with a search for lower electronic states (104 atoms): 31 s on one H100.", "rev-vdW-DF2 single points on 3 structures in our DFT code, with a search for lower electronic states (104 atoms): 141 s on 16 vCPUs (AMD EPYC).", "RPBE single points on 3 structures in our DFT code, with a search for lower electronic states (104 atoms): 94 s on 16 vCPUs (AMD EPYC).", "HSE06-D3(BJ) single points on 3 structures in our DFT code, with a search for lower electronic states (104 atoms): 48 s on one H100.", "ωB97M-V single points on 3 structures in our DFT code, with a search for lower electronic states (104 atoms): 105 s on one H100.", "r²SCAN+rVV10 force constants by finite differences in our DFT code, 4 runs (102 to 104 atoms): 222 to 1,261 s each on 16 vCPUs (AMD EPYC, Intel Xeon).", "r²SCAN+rVV10 force constants by finite differences in our DFT code (2 atoms): 187 s on 8 vCPUs (Intel Xeon).", "single points of a molecule or a capped cluster in HSE06-D3(BJ), ωB97M-V, r²SCAN+rVV10, in a triple-zeta basis, in our DFT code, 5 runs (2 to 12 atoms): 5 to 34 s each on 8 vCPUs (AMD EPYC).", "CCSD(T) of a molecule or a capped cluster in a triple-zeta basis, with MP2 in a quadruple-zeta one, in our DFT code, 3 runs (12 atoms): 40 to 94 s each on 32 vCPUs (AMD EPYC).", "CCSD(T) of a molecule or a capped cluster in a triple-zeta basis, with MP2 in a quadruple-zeta one, in our DFT code (10 atoms): 78 s on 16 vCPUs (AMD EPYC).", "CCSD(T) of a molecule or a capped cluster in a triple-zeta basis, with MP2 in a quadruple-zeta one, in our DFT code (2 atoms): 8 s on 8 vCPUs (AMD EPYC)."]}